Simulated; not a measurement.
{"formula": "YS", "space_group": "Fm-3m", "property": "the elastic constants, and the bulk, shear and Young's moduli", "method": {"name": "small strains, starting from the crystal as relaxed in RPBE", "program": "our DFT code", "run_in": "RPBE", "as_run": ["Our DFT code strained the relaxed crystal, in RPBE."], "in_general": "The cell is strained slightly along each independent direction, its atoms are relaxed, and the elastic constants are read from the stresses, in the ground state's own method and magnetic order. The moduli are Hill's means for a dense polycrystal at 0 K. They say how a perfect crystal gives at first, and nothing of when it yields or breaks. Our DFT code, VASP or ABINIT gives the forces and stresses, and our own scripts fit the constants to them. Outside our DFT code they also relax the atoms, and they correct VASP's stress for its cutoff."}, "notes": ["Our DFT code strained the relaxed crystal, in RPBE."], "caution": "Some of these results are doubtful; see the notes after them.", "structure": {"cell": {"a": 5.575}, "sites": [["Y", "4a", 0, 0, 0], ["S", "4b", 0.5, 0.5, 0.5]], "relaxed_in": "RPBE", "starting_structure": "a measured one from the Crystallography Open Database"}, "values": {"bulk_modulus_in_GPa": 88, "shear_modulus_in_GPa": 40, "Young's_modulus_in_GPa": 105}, "notes_on_the_results": {"notes": ["Elastic constants in GPa (atoms relaxed under strains of about 2%): C₁₁ = 209, C₁₂ = 27.0, C₄₄ = 21.9.", "A polycrystal, by Hill's mean: bulk modulus 87.5 GPa, shear modulus 40.4 GPa, Young's modulus 105 GPa, Poisson's ratio 0.30. The crystal is so anisotropic that the mean is only a rough guide, since Reuss's and Voigt's bounds put the shear modulus between 31.4 and 49.5 GPa."]}, "run_times": {"this_calculation": ["Our DFT code, RPBE relaxation in a fixed cell for the elastic constants, 2 runs (2 atoms, 21×21×21 k-mesh, 1 step): 2 to 3 s each on 16 vCPUs (AMD EPYC)."]}}